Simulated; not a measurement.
{"formula": "Co2Al5", "space_group": "P6_3/mmc", "property": "thermal expansion", "method": {"name": "the quasi-harmonic approximation to first order (Grüneisen's relation), by finite displacements in r²SCAN", "program": "The DFT code for the forces and stresses, with our own scripts for the phonons and their sums", "known_error": "In our test of r²SCAN on 24 metals, mostly elements, the mean coefficient near 300 K was typically 10% from the measured one, and nine in ten were within 27%, while along an axis r²SCAN and PBEsol differed by up to 7 × 10⁻⁶/K in seven metals, and by 17 in a layered one."}, "notes": ["The phonons are frozen waves at one special wavevector, in a supercell of 56 atoms, with the crystal pulled and pushed by up to 0.8%.", "The modes and the stiffness are kept as at 0 K, so above 300 K a real crystal's coefficient usually rises further than these do.", "The full quasi-harmonic approximation, which lets the crystal soften as it swells and here, as a simplification, takes each frequency as a straight line in the strain, is no surer than the first order.", "In our test, a finer set of wavevectors typically moved the Grüneisen parameter of a group of modes by under 0.1, but by up to 0.4, and its mean frequency by up to 6%.", "The listed modes are at the volume of 0 K, and their Grüneisen parameters are for pressure from all sides. A single mode's is less sure than a group's, above all at a low frequency.", "In a metal the axes are much less sure than their mean.", "Left out are defects, melting and other changes of phase, and any anharmonicity beyond the modes' shift with strain.", "A mean coefficient is over the directions, and at one temperature unless a range is named. The bulk moduli are Reuss's bound. Those at 0 and 300 K are the static lattice's at those temperatures' volumes, so they have only the softening that comes from swelling. The modes are grouped by frequency, and their Grüneisen parameters are weighted by heat capacity. Those, the thermal pressures and any compliances are at the volume of 0 K with zero-point motion, and the mean coefficient is the thermal pressure over three times the modulus there."], "values": {"mean_linear_expansion_at_300_K_1e-6_per_K": 9.5, "expansion_by_axis_at_300_K_1e-6_per_K": {"a": 8.5, "b": 8.5, "c": 11.5}, "thermal_pressure_by_axis_at_300_K_MPa_per_K": {"a": 3.6, "b": 3.6, "c": 4.4}, "compliances_at_0_K_per_TPa": {"S11 + S12": 3.37, "S13": -0.84, "S33": 4.01}, "mean_linear_expansion_by_temperature_1e-6_per_K": {"100 K": 4.1, "200 K": 8.1, "300 K": 9.5, "400 K": 10.1, "500 K": 10.4, "700 K": 10.7, "1000 K": 10.9, "1300 K": 11.0}, "mean_linear_expansion_from_300_to_1000_K_1e-6_per_K": 10.6, "fully_quasi_harmonic_expansion_at_300_K_1e-6_per_K": 9.9, "mean_gruneisen_parameter_at_300_K": 1.45, "mean_frequency_by_third_of_the_modes_cm-1": {"lowest": 169, "middle": 248, "highest": 378}, "gruneisen_parameter_by_third_of_the_modes": {"lowest": 1.4, "middle": 1.5, "highest": 1.5}, "part_of_mean_expansion_by_third_of_the_modes_1e-6_per_K": {"lowest": 3.3, "middle": 3.3, "highest": 2.9}, "thermal_pressure_at_300_K_MPa_per_K": 3.9, "zero_point_swelling_percent_of_volume": 0.63, "volume_at_300_K_Å3_per_atom": 13.63, "density_at_300_K_g_per_cm3": 4.4, "static_bulk_modulus_GPa": 138, "bulk_modulus_at_0_K_GPa": 135, "bulk_modulus_at_300_K_GPa": 133, "heat_capacity_at_constant_pressure_at_300_K_J_per_K_mol_atoms": 22.0, "specific_heat_at_300_K_J_per_g_K": 0.609, "electrons_part_of_heat_capacity_J_per_K_mol_atoms": 0.1, "calculated_wavevectors": [{"at": "L", "modes_as_cm-1_and_gruneisen_parameter": [[120, 0.8], [120, 0.8], [125, 1.3], [125, 1.3], [139, 1.3], [139, 1.3], [139, 1.5], [139, 1.5], [162, 1.7], [162, 1.7], [171, 1.79], [171, 1.79], [176, 1.12], [176, 1.12], [177, 1.2], [177, 1.2], [182, 1.54], [182, 1.54], [186, 1.33], [186, 1.33], [192, 1.43], [192, 1.43], [193, 1.78], [193, 1.78], [202, 1.4], [202, 1.4], [205, 1.58], [205, 1.58], [209, 1.36], [209, 1.36], [213, 1.5], [213, 1.5], [223, 1.4], [223, 1.4], [223, 1.4], [223, 1.4], [228, 1.75], [228, 1.75], [231, 1.3], [231, 1.3], [244, 1.46], [244, 1.46], [244, 1.61], [244, 1.61], [257, 1.41], [257, 1.41], [257, 1.68], [257, 1.68], [266, 1.6], [266, 1.6], [274, 1.21], [274, 1.21], [299, 1.29], [299, 1.29], [304, 1.42], [304, 1.42], [317, 1.56], [317, 1.56], [320, 1.51], [320, 1.51], [323, 1.92], [323, 1.92], [336, 1.41], [336, 1.41], [337, 1.56], [337, 1.56], [366, 1.46], [366, 1.46], [371, 1.5], [371, 1.5], [382, 1.47], [382, 1.47], [393, 1.55], [393, 1.55], [402, 1.54], [402, 1.54], [410, 1.44], [410, 1.44], [418, 1.46], [418, 1.46], [460, 1.29], [460, 1.29], [463, 1.33], [463, 1.33]]}]}, "measured": ["Measured: density 4.329 g/cm³ (X-ray).", "Measured: volume 13.67 Å³/atom (diffraction)."], "structure": {"cell": {"a": 7.613, "c": 7.52}, "sites": [["Co", "2c", "1/3", "2/3", 0.25], ["Co", "6h", 0.8731, 0.7462, 0.25], ["Al", "2a", 0, 0, 0], ["Al", "6h", 0.5318, 0.0636, 0.25], ["Al", "12k", 0.1938, 0.3876, 0.061]], "relaxed_in": "r²SCAN", "starting_structure": "a measured one from the Crystallography Open Database"}, "ground_state": {"method": "r²SCAN", "program": "dft", "energy_above_hull_meV_per_atom": 0, "magnetic_order": "none"}, "notes_on_the_results": {"notes": ["The wavevectors were chosen by the learned potentials PET-OMAD and PET-MAD, which give 11.6 and 10.1 × 10⁻⁶/K for the mean coefficient, on structures that the potentials relaxed and DFT didn't. In our tests on smaller cells such a set typically missed a denser one's mean coefficient by 1%, and one time in ten by 4%, and an axis by three times as much.", "No mode at these wavevectors has a negative Grüneisen parameter.", "In DFT the crystal has no imaginary mode at the wavevectors that were calculated for these numbers, near the volume that zero-point motion gives it. The electrons are smeared by 0.25 eV, which can hide an instability that comes from states near the Fermi level. The crystal is stable throughout the zone in the learned potentials PET-OMAD, PET-MAD and PET-OMat, on structures that the potentials relaxed and DFT didn't.", "A separate calculation of its harmonic spectrum, by frozen waves, found no imaginary mode at its own wavevectors."]}, "run_times": {"this_property": ["The learned potential PET-OMAD, relaxation, and quasi-harmonic phonons in supercells (28-atom unit cell): 6.0 min on 4 vCPUs (AMD EPYC).", "The learned potential PET-MAD, relaxation, and quasi-harmonic phonons in supercells (28-atom unit cell): 10 min on 4 vCPUs (AMD EPYC).", "The learned potential PET-OMat, relaxation, and quasi-harmonic phonons in supercells (28-atom unit cell): 5.9 min on 4 vCPUs (AMD EPYC).", "r²SCAN single point, 18 runs (28 atoms, 5×5×5 k-mesh): 32 to 39 s each on 4 vCPUs (AMD EPYC), summing to 11 min.", "r²SCAN single point, 48 runs (56 atoms, 45 k-points): 58 s to 2.1 min each on 16 vCPUs (AMD EPYC), summing to 73 min.", "Together these used 22 vCPU-hours."]}}